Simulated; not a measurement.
{"formula": "Y4MgCr3O12", "space_group": "P-1", "property": "band gap and magnetic moments under pressure", "method": {"name": "r²SCAN+U (U = 1 eV on Cr), from cells of slightly less and more volume with the shape and atoms relaxed, at 0 K", "program": "dft", "known_error": "In our tests of r²SCAN on nine mostly stiff crystals without moments, the gap's dE/d ln V was on average 1.0 eV from the measured one and its dE/dP 7 meV per GPa, though a soft crystal's error per GPa can be many times that, and those tests say nothing of a magnet's slopes."}, "notes": ["The remaining notes are on the crystal's structure and ground state.", "In our tests on oxides, the gap in r²SCAN with a U missed measured ones by 0.5 eV on average, and was about as often too wide as too narrow.", "r²SCAN+U can choose the wrong magnetic order, or give one to a crystal that really has none."], "values": {"gap_slope_with_pressure_meV_per_GPa": -11.9, "gap_slope_with_log_volume_eV": 2.28, "least_direct_gap_slope_with_log_volume_eV": 2.33, "log_moment_slope_with_log_volume": 0.26, "hydrostatic_bulk_modulus_GPa": 192}, "structure": {"cell": {"a": 5.24, "b": 5.526, "c": 7.577, "alpha": 90.12, "beta": 90.12, "gamma": 90.16}, "sites": [["Y", "2i", 0.0182, 0.43, 0.749], ["Y", "2i", 0.4871, 0.9353, 0.7478], ["Mg", "1a", 0, 0, 0], ["Cr", "1b", 0, 0, 0.5], ["Cr", "1e", 0.5, 0.5, 0], ["Cr", "1h", 0.5, 0.5, 0.5], ["O", "2i", 0.1045, 0.9627, 0.253], ["O", "2i", 0.1939, 0.6968, 0.5553], ["O", "2i", 0.2066, 0.6843, 0.9479], ["O", "2i", 0.3083, 0.1983, 0.5537], ["O", "2i", 0.3197, 0.209, 0.9453], ["O", "2i", 0.3925, 0.4625, 0.2487]], "relaxed_in": "r²SCAN+U (U = 1 eV on Cr)", "starting_structure": "a guess, made by putting other elements into another crystal's structure, and relaxing or resizing it with learned potentials"}, "ground_state": {"method": "r²SCAN+U", "program": "dft", "energy_above_hull_meV_per_atom": 5, "band_gap_eV": 0.23, "magnetic_order": "ferrimagnetic"}, "notes_on_the_results": {"notes": ["With 1% less and more volume (steps of 0.01 in ln V), and the shape and atoms relaxed, in the same magnetic order, the pressure changes by +1.96 and −1.88 GPa, which is a bulk modulus of 192 GPa. Each 1% of volume changes a by 0.34%, b by 0.30% and c by 0.36%, and the angles too.", "The r²SCAN+U gap changes by −23 meV when squeezed and by +23 meV when stretched, so dE/d ln V is 2.28 eV and dE/dP is −11.9 meV per GPa.", "The least direct gap changes by −23 meV when squeezed and by +23 meV when stretched, so its dE/d ln V is 2.33 eV and its dE/dP is −12.1 meV per GPa.", "The integral of the spin density's size, which is 0.42 μB per atom, changes by −0.26% when squeezed and by +0.26% when stretched, so d ln m/d ln V is 0.26. The net moment doesn't change."]}, "run_times": {"this_property": ["r²SCAN+U relaxation in a fixed cell, 9 runs (20 atoms, 180 k-points, spin-polarised): from 38 s (1 step) to 1.7 min (5 steps) on 16 vCPUs (AMD EPYC), summing to 12 min.", "r²SCAN+U single point with band energies, 3 runs (20 atoms, 180 k-points, spin-polarised): from 51 s (bands at 297 k-points) to 61 s (bands at 277 k-points) on 16 vCPUs (AMD EPYC), summing to 2.8 min.", "Together these used 3.9 vCPU-hours."]}}